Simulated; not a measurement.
{"material": "amorphous SiO₂/largely crystalline HfO₂ with an oxide layer of 75% Ba and 25% Y", "family": "dipole layers between amorphous silica and largely crystalline hafnia", "design": {"dopant": "Ba", "codopant": "Y", "share": 25}, "added_cations_1e14_per_cm2": {"Ba": 5.44, "Y": 1.81}, "method": "Learned potentials made this structure. NEP89 quenched the two films, and PET-MAD relaxed them, and then, with every mass set to 25 u, melted the middle of the stack at 5000 K, held it at 3200 K for 4.5 ps, cooled it to 1400 K in 9 ps and then to 100 K, and relaxed it. r²SCAN at 500 eV (PAW, Γ point, dipole correction) then relaxed it for up to 12 steps, towards 0.12 eV/Å. Atoms tagged 0 stayed where the potentials put them, and those tagged 2 moved as one body. The undoped stacks' and crystalline oxides' values were calculated beforehand in the DFT code, with the same PAW files. A threshold shift is the vacuum step of a blank, which is the same stack with a layer of HfO₂, less this stack's.", "check_against_measurements": "This method missed its check: for six elements, differences between mean shifts were 0.32 V off, where 0.25 was allowed and predicting no change gives 0.44. That supports a large change's direction, and not its size. The other quantities are unchecked. No measured shift was compared for Ba. Measured with Y alone, in other stacks: −0.14 V for 0.1 nm of its oxide, and −0.22 V for 0.7 nm (Zheng et al., IEEE Transactions on Electron Devices, 2022).", "limits": "There is no silicon channel, gate metal or fixed charge, and the layer was put at the interface by hand. The potentials have no explicit long-range electrostatics. PET-MAD's energies favour large dipoles more than r²SCAN's do, so it probably exaggerates differences between layers. The slab's free faces can set its gap. The melt's height is fixed by an assumed volume for each oxide, which the added thickness mostly repeats.", "note": "This is one small glass. Its step scatters from glass to glass by 0.6 to 1.2 V, depending on the layer, so only the mean of many is a prediction. A state's shares are as the DFT code divides it among the atoms, and another division would give other shares.", "zero_of_the_shifts": "The blank only adds HfO₂ to HfO₂, which should shift nothing, yet its vacuum step lies 0.26 ± 0.05 V from that of the stack with no layer, for an unknown cause. So the zero of these shifts is unsure by about that much, and those from the blank were mostly more negative than the measured ones.", "threshold_shift_of_all_cells_V": {"mean": -1.22, "standard_error": 0.086, "cells": 128, "mean_from_the_stack_with_no_layer": -0.955}, "r2SCAN": {"vacuum_step_hafnia_less_silica_eV": -0.76, "slab_gap_eV": 3.927, "highest_filled_state_shares": {"O": 0.95, "Si": 0.0, "Hf": 0.05, "Ba": 0.0, "Y": 0.0}, "lowest_empty_state_shares": {"O": 0.59, "Si": 0.05, "Hf": 0.1, "Ba": 0.19, "Y": 0.07}, "threshold_shift_V": -0.622, "largest_force_left_eV_per_angstrom": 0.755, "dopants": {"Ba": {"effective_coordination_number": 5.71, "oxygen_bond_angstrom": 2.693, "share_of_its_oxygens_on_Si": 0.5, "share_of_its_oxygens_on_Hf": 0.54}, "Y": {"effective_coordination_number": 5.15, "oxygen_bond_angstrom": 2.289, "share_of_its_oxygens_on_Si": 0.75, "share_of_its_oxygens_on_Hf": 0.33}}, "Si_O_Si_bridges": 42, "oxygens_on_one_Si": 12, "O_O_bonds": 0}, "structure_from_the_learned_potentials": {"cell_angstrom": [10.5, 10.5, 30.0], "elements": "O O O O O O O O Si O Si O O O Si O Si O O Si O Si O O Si Si Si O O O Si O O O Si O Si O O O Si O O O O O O O O Si Si Si Si O Si O O O O Si O O Si O Si O Si O O O Si Si Hf O O Hf Hf O O O O Hf O O O O O Hf O Hf O O O O Hf O O Hf O Hf O Hf O O O O O O Hf O O O O Hf Hf Hf O Hf O O Hf O O O Hf O Hf O O O Hf Hf O O Hf O Hf O O O Hf O Hf O O O O Ba O Y O O Ba Ba O Ba Y Ba O O Ba", "tags": "00101010110110110010100000011110010101010110100010100010111100111010101121212222121221211112112121121212221122221211212211212212212211211112121111111111111111111", "positions_angstrom": [[5.346, 7.885, 5.797], [6.791, 5.822, 6.198], [6.58, 9.577, 10.23], [0.037, 2.566, 7.013], [9.407, 3.749, 15.33], [3.437, 4.273, 8.432], [7.476, 6.272, 12.302], [1.665, 0.792, 6.045], [2.489, 8.356, 10.641], [4.853, 0.329, 11.71], [1.586, 2.216, 6.807], [7.212, 4.864, 10.125], [10.064, 2.385, 11.136], [2.336, 8.826, 7.544], [7.858, 0.0, 9.735], [7.582, 0.968, 11.082], [7.77, 0.373, 6.646], [4.191, 5.452, 6.174], [5.17, 5.345, 11.723], [1.474, 7.513, 8.02], [5.191, 2.752, 12.456], [8.383, 5.905, 6.467], [7.542, 0.557, 8.242], [5.347, 9.317, 7.994], [9.937, 8.491, 6.257], [5.214, 8.133, 9.108], [2.143, 9.734, 6.182], [1.732, 7.29, 9.614], [4.405, 2.903, 15.6], [3.886, 8.638, 9.885], [6.411, 10.388, 11.692], [5.153, 6.782, 8.193], [8.458, 3.424, 8.333], [1.726, 3.569, 10.26], [2.932, 2.97, 9.247], [2.83, 7.967, 12.166], [5.375, 6.476, 6.596], [6.693, 9.779, 13.136], [8.534, 5.994, 8.092], [10.314, 8.022, 12.062], [9.028, 3.075, 6.835], [5.989, 4.473, 14.146], [9.897, 4.818, 10.03], [8.937, 9.77, 6.347], [1.387, 9.622, 10.709], [9.098, 7.178, 5.721], [3.725, 9.862, 5.742], [1.899, 6.135, 7.24], [9.275, 9.724, 9.952], [8.52, 4.809, 9.203], [9.393, 2.222, 14.863], [2.922, 4.879, 7.001], [5.168, 9.394, 6.365], [10.449, 7.977, 7.712], [5.226, 4.274, 15.664], [0.84, 8.941, 5.478], [6.066, 7.32, 10.3], [2.805, 1.643, 12.7], [0.228, 1.878, 13.872], [0.298, 3.856, 10.974], [6.382, 10.398, 5.932], [2.355, 1.893, 8.194], [9.722, 1.61, 12.488], [3.97, 2.267, 10.228], [4.866, 4.272, 12.881], [8.192, 1.866, 6.138], [4.095, 1.747, 11.763], [2.261, 3.598, 6.21], [9.977, 0.041, 12.318], [8.988, 4.465, 5.983], [10.314, 9.337, 11.192], [6.51, 5.996, 11.044], [3.961, 2.481, 24.096], [6.618, 5.816, 18.962], [2.672, 4.234, 24.466], [5.7, 7.789, 18.952], [1.296, 4.232, 22.997], [0.174, 9.483, 22.7], [7.953, 5.976, 22.506], [7.948, 9.478, 22.505], [1.95, 7.58, 15.95], [3.958, 9.481, 24.097], [3.979, 6.635, 18.703], [5.427, 5.982, 22.699], [5.112, 7.731, 24.518], [1.514, 5.908, 18.525], [2.7, 9.481, 22.514], [2.748, 6.107, 16.884], [9.004, 6.175, 18.138], [7.479, 6.033, 16.928], [7.008, 9.556, 18.861], [7.918, 7.73, 24.458], [6.931, 2.289, 18.911], [4.494, 5.697, 15.87], [1.295, 7.734, 22.998], [2.167, 10.008, 18.458], [2.667, 0.731, 24.468], [2.712, 9.738, 20.408], [1.878, 7.809, 20.718], [3.964, 5.981, 24.094], [4.02, 0.904, 20.573], [6.547, 4.232, 22.992], [9.249, 0.706, 20.063], [10.358, 7.734, 24.522], [5.114, 4.231, 24.519], [2.67, 7.734, 24.47], [1.841, 2.333, 18.595], [9.132, 4.174, 20.108], [9.206, 9.481, 24.089], [2.703, 5.985, 22.513], [0.176, 2.483, 22.7], [5.422, 9.483, 22.702], [8.078, 6.253, 15.066], [9.208, 2.482, 24.09], [5.544, 0.603, 19.256], [2.981, 1.061, 17.502], [5.11, 0.732, 24.521], [2.779, 2.565, 20.343], [7.916, 0.734, 24.454], [10.356, 0.732, 24.518], [5.673, 3.943, 19.144], [4.842, 0.23, 17.361], [7.919, 4.234, 24.467], [6.746, 7.64, 20.772], [6.539, 0.733, 22.989], [7.95, 2.49, 22.506], [8.216, 9.549, 20.449], [0.179, 5.984, 22.705], [10.361, 4.23, 24.52], [1.545, 0.809, 20.936], [1.293, 0.732, 22.996], [9.208, 5.98, 24.092], [6.36, 4.23, 16.86], [9.287, 7.826, 20.238], [6.542, 7.733, 22.988], [4.005, 4.359, 20.224], [2.597, 5.912, 20.235], [6.807, 0.692, 20.944], [1.845, 4.593, 15.973], [2.702, 2.479, 22.515], [8.273, 6.045, 20.244], [5.424, 2.483, 22.701], [8.228, 2.393, 20.466], [6.685, 4.046, 20.867], [2.24, 1.088, 15.715], [6.377, 7.642, 17.003], [4.56, 9.196, 19.725], [1.815, 9.952, 13.757], [8.899, 1.133, 15.866], [8.497, 4.819, 13.535], [1.544, 4.245, 20.854], [4.373, 2.402, 18.664], [10.497, 3.856, 17.865], [0.252, 8.264, 18.071], [0.127, 4.475, 12.475], [5.923, 7.489, 14.018], [2.341, 2.964, 14.559], [6.399, 0.834, 15.453], [8.461, 2.26, 13.388], [3.387, 4.528, 13.393], [1.392, 6.435, 13.481]]}, "structure_after_r2SCAN": {"cell_angstrom": [10.5, 10.5, 30.0], "elements": "O O O O O O O O Si O Si O O O Si O Si O O Si O Si O O Si Si Si O O O Si O O O Si O Si O O O Si O O O O O O O O Si Si Si Si O Si O O O O Si O O Si O Si O Si O O O Si Si Hf O O Hf Hf O O O O Hf O O O O O Hf O Hf O O O O Hf O O Hf O Hf O Hf O O O O O O Hf O O O O Hf Hf Hf O Hf O O Hf O O O Hf O Hf O O O Hf Hf O O Hf O Hf O O O Hf O Hf O O O O Ba O Y O O Ba Ba O Ba Y Ba O O Ba", "tags": "00101010110110110010100000011110010101010110100010100010111100111010101121212222121221211112112121121212221122221211212211212212212211211112121111111111111111111", "positions_angstrom": [[5.346, 7.885, 5.797], [6.791, 5.822, 6.198], [6.549, 10.005, 10.436], [0.037, 2.566, 7.013], [9.689, 3.762, 15.066], [3.437, 4.273, 8.432], [7.621, 6.386, 12.172], [1.665, 0.792, 6.045], [2.479, 8.447, 10.603], [5.242, 0.987, 12.172], [1.586, 2.216, 6.807], [7.179, 4.982, 10.069], [9.998, 2.521, 10.992], [2.336, 8.826, 7.544], [7.902, 0.105, 9.729], [7.952, 1.148, 11.17], [7.77, 0.373, 6.646], [4.191, 5.452, 6.174], [5.211, 6.0, 11.543], [1.474, 7.513, 8.02], [5.187, 3.497, 11.944], [8.383, 5.905, 6.467], [7.542, 0.557, 8.242], [5.347, 9.317, 7.994], [9.937, 8.491, 6.257], [5.214, 8.133, 9.108], [2.143, 9.734, 6.182], [1.818, 7.301, 9.596], [4.104, 3.588, 15.558], [3.981, 8.611, 10.001], [6.647, 10.759, 11.899], [5.153, 6.782, 8.193], [8.458, 3.424, 8.333], [1.753, 3.592, 10.241], [2.932, 2.97, 9.247], [2.718, 8.265, 12.177], [5.375, 6.476, 6.596], [7.047, 9.983, 13.215], [8.534, 5.994, 8.092], [10.223, 8.006, 11.59], [9.028, 3.075, 6.835], [5.83, 4.919, 13.941], [9.896, 4.888, 10.034], [8.937, 9.77, 6.347], [1.406, 9.715, 10.439], [9.098, 7.178, 5.721], [3.725, 9.862, 5.742], [1.899, 6.135, 7.24], [9.286, 9.824, 9.743], [8.52, 4.809, 9.203], [9.639, 2.208, 14.653], [2.922, 4.879, 7.001], [5.168, 9.394, 6.365], [10.449, 7.977, 7.712], [5.063, 4.862, 15.46], [0.84, 8.941, 5.478], [6.446, 7.629, 10.057], [2.977, 2.194, 12.673], [0.225, 1.932, 13.447], [0.332, 3.921, 10.957], [6.382, 10.398, 5.932], [2.355, 1.893, 8.194], [9.497, 1.583, 12.199], [3.984, 2.175, 10.151], [4.762, 4.876, 12.613], [8.192, 1.866, 6.138], [4.256, 2.21, 11.739], [2.261, 3.598, 6.21], [10.034, 0.045, 12.11], [8.988, 4.465, 5.983], [10.35, 9.411, 10.945], [6.678, 6.276, 10.89], [3.971, 3.417, 23.694], [6.563, 6.747, 18.578], [2.682, 5.17, 24.064], [5.673, 8.739, 18.525], [1.306, 5.169, 22.594], [0.183, 10.419, 22.297], [7.963, 6.912, 22.103], [7.958, 10.414, 22.103], [1.938, 8.452, 15.554], [3.968, 10.417, 23.694], [3.956, 7.605, 18.259], [5.436, 6.918, 22.296], [5.122, 8.667, 24.115], [1.479, 6.836, 18.126], [2.709, 10.417, 22.111], [2.701, 6.962, 16.505], [8.948, 7.081, 17.743], [7.396, 6.815, 16.616], [6.993, 10.503, 18.379], [7.927, 8.666, 24.055], [6.924, 3.174, 18.54], [4.448, 6.377, 15.558], [1.305, 8.67, 22.596], [2.196, 10.989, 18.069], [2.677, 1.667, 24.065], [2.689, 10.666, 20.006], [1.858, 8.743, 20.317], [3.973, 6.917, 23.692], [3.999, 1.806, 20.294], [6.557, 5.169, 22.589], [9.229, 1.613, 19.646], [10.368, 8.67, 24.119], [5.124, 5.168, 24.116], [2.679, 8.67, 24.067], [1.852, 3.295, 18.202], [9.106, 5.103, 19.697], [9.216, 10.417, 23.686], [2.713, 6.921, 22.11], [0.186, 3.42, 22.298], [5.432, 10.42, 22.299], [8.188, 6.464, 14.833], [9.218, 3.418, 23.687], [5.47, 1.532, 18.956], [2.984, 2.074, 17.06], [5.119, 1.669, 24.118], [2.767, 3.488, 19.964], [7.926, 1.67, 24.052], [10.366, 1.668, 24.116], [5.658, 4.838, 18.782], [4.754, 1.045, 17.094], [7.929, 5.171, 24.064], [6.741, 8.592, 20.328], [6.549, 1.669, 22.586], [7.96, 3.426, 22.103], [8.19, 10.472, 20.032], [0.189, 6.92, 22.303], [10.371, 5.167, 24.118], [1.524, 1.753, 20.525], [1.303, 1.669, 22.594], [9.218, 6.916, 23.689], [6.256, 4.976, 16.608], [9.271, 8.764, 19.796], [6.552, 8.669, 22.586], [3.987, 5.324, 19.796], [2.573, 6.85, 19.831], [6.812, 1.594, 20.55], [1.727, 5.499, 15.568], [2.711, 3.415, 22.112], [8.265, 6.984, 19.841], [5.434, 3.42, 22.298], [8.228, 3.307, 20.065], [6.687, 4.97, 20.475], [1.943, 1.913, 15.427], [6.435, 8.537, 16.497], [4.57, 10.097, 19.413], [1.961, 10.486, 13.661], [9.385, 1.085, 15.74], [8.435, 4.861, 13.482], [1.541, 5.179, 20.451], [4.373, 3.28, 18.393], [10.491, 4.759, 17.475], [0.246, 9.332, 17.601], [0.275, 4.539, 12.461], [5.829, 7.8, 13.66], [1.979, 3.673, 14.149], [6.89, 0.582, 15.726], [8.411, 2.223, 13.395], [3.283, 5.123, 13.074], [1.002, 6.913, 13.359]]}, "run_times": ["melt and quench of 2 cells with the learned potential PET-MAD, 64 runs (161 atoms): 1,936 to 6,638 s each on 4 vCPUs (AMD EPYC, Intel Xeon).", "r²SCAN relaxation, 128 runs (161 atoms): 107 to 960 s each on 16 vCPUs (AMD EPYC, Intel Xeon).", "HSE06 single point, 4 runs (161 atoms): 423 to 945 s each on 16 vCPUs (AMD EPYC, Intel Xeon)."]}